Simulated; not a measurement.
{"material": "amorphous Ge₄₀As₁₇Se₄₃", "nominal_atomic_percent": {"As": 17.0, "Ge": 40.0, "Se": 43.0}, "how_its_cells_were_made": "A learned potential (a NEP) cooled 6 melts of about 100 atoms (starting temperature 1200 K) at 0.7 K/ps, under 0.3 GPa, and another, PET-MAD, annealed them. VASP, in r²SCAN+rVV10 without spin, then relaxed each glass's atoms and volume at 0 K. The melts were cooled under a load, which was chosen to bring six trial glasses near their measured densities. So fast a quench leaves more disorder than a real glass has, and the composition may really crystallise or unmix.", "cell": "Number 2 of 6. One cell's values scatter about the glass's.", "atoms_in_the_cell": {"As": 18, "Ge": 41, "Se": 44}, "structure": {"method": "A learned potential's quench, last relaxed in r²SCAN+rVV10 by our DFT code.", "cubic_cell_side_angstrom": 14.102, "positions_angstrom": {"As": [[13.88, 4.8, 8.29], [12.65, 3.3, 9.91], [1.48, 7.75, 1.94], [12.67, 3.67, 6.4], [11.82, 9.57, 8.75], [8.77, 9.45, 0.45], [8.84, 10.01, 10.34], [8.46, 12.3, 9.59], [0.65, 11.73, 14.06], [0.24, 1.84, 6.15], [1.63, 13.7, 13.0], [6.86, 8.28, 5.9], [2.62, 10.85, 1.29], [6.8, 8.43, 13.37], [4.19, 0.05, 1.87], [0.17, 4.18, 2.52], [3.4, 8.63, 0.68], [4.71, 12.02, 0.74]], "Ge": [[7.84, 11.45, 5.69], [7.41, 0.95, 5.08], [4.04, 4.18, 2.32], [0.11, 11.0, 6.39], [11.41, 4.3, 13.27], [1.73, 9.69, 3.45], [2.78, 6.19, 3.3], [3.47, 10.1, 5.24], [4.68, 0.38, 7.47], [12.37, 0.9, 2.33], [3.53, 12.47, 8.75], [2.15, 1.1, 0.84], [1.04, 10.57, 11.9], [9.99, 7.56, 13.69], [12.16, 9.11, 11.19], [1.52, 3.12, 7.83], [8.87, 1.75, 11.38], [8.86, 3.03, 9.1], [9.32, 10.77, 12.6], [12.43, 11.91, 9.19], [5.62, 7.63, 10.15], [8.46, 13.79, 7.06], [10.62, 13.45, 9.86], [3.78, 12.53, 12.64], [7.55, 13.68, 11.41], [2.93, 5.11, 10.8], [3.96, 2.81, 7.78], [10.61, 6.08, 2.89], [4.87, 9.2, 7.1], [6.98, 6.08, 7.1], [13.58, 5.16, 4.65], [6.7, 6.63, 1.99], [3.12, 1.74, 11.31], [6.92, 3.45, 5.13], [6.51, 9.71, 11.2], [5.37, 8.98, 2.39], [1.08, 2.36, 3.9], [4.74, 3.62, 14.04], [6.82, 4.18, 12.41], [9.9, 13.37, 3.24], [12.19, 3.24, 1.47]], "Se": [[5.59, 11.16, 8.21], [4.52, 6.57, 11.97], [7.96, 6.14, 13.75], [3.36, 10.43, 11.52], [1.63, 5.93, 5.41], [5.19, 11.02, 3.89], [8.05, 12.59, 13.46], [13.52, 4.16, 12.01], [11.8, 6.54, 0.75], [2.55, 3.84, 12.94], [13.73, 10.52, 4.1], [8.42, 2.66, 13.52], [10.99, 0.61, 11.81], [11.36, 0.7, 4.49], [5.08, 4.59, 6.34], [12.09, 7.02, 4.48], [5.22, 14.06, 5.2], [3.46, 2.46, 3.9], [8.66, 9.41, 6.96], [2.31, 12.02, 6.29], [6.5, 4.15, 2.82], [3.81, 7.65, 8.55], [14.01, 9.08, 7.79], [0.22, 8.34, 11.76], [8.69, 7.41, 3.22], [4.7, 3.31, 10.02], [9.76, 11.22, 4.15], [6.83, 0.93, 8.39], [7.37, 6.08, 9.4], [5.41, 1.3, 0.19], [10.34, 1.09, 8.1], [0.58, 0.21, 2.76], [11.17, 13.29, 1.22], [5.12, 13.61, 10.95], [11.73, 11.01, 12.61], [10.65, 7.28, 11.45], [4.66, 7.35, 4.16], [8.69, 4.74, 6.09], [10.7, 4.61, 9.54], [1.38, 1.46, 9.55], [12.74, 12.72, 6.98], [10.32, 3.77, 2.96], [7.88, 0.43, 2.77], [0.47, 12.14, 10.16]]}}, "density": {"method": "The volume that VASP's r²SCAN+rVV10 gave after the learned potential's quench.", "known_error": "It was about 4% under the measured density in 32 chalcogenide glasses and films.", "g_per_cm3": 4.62}, "thermal_conductivity": {"method": "Calculated by the harmonic theory of Allen and Feldman, in r²SCAN+rVV10 without spin, by our plane-wave PAW DFT code. That relaxed the cell's atoms again at its volume, to 0.003 eV/Å, and found its force constants by perturbation theory, at 300 eV and Γ. They were interpolated to 4×4×4 wavevectors, with the long-ranged forces of the Born charges. A mode's diffusivity sums its couplings to the others by the heat flux, and we gave that sum's delta function a Gaussian's standard deviation of 0.43 meV, which is four spacings of the lower half of the modes. The modes have Bose–Einstein statistics, and the structure is frozen at every temperature. Anharmonicity, the long free paths of sound waves, any electrons' heat and a film's interfaces are left out.", "known_error": "It usually reads low, and it failed its check on changes. For about 35 chalcogenide glasses and films at room temperature, it gave a median of about 0.75 of the measured value, and 0.6 to 1.15 for eight in ten. Most bulk selenides read about 0.7, as did Ge₂Sb₂Te₅, the best-measured film, while one laboratory's films and two Te-rich glasses mostly read high. It followed the changes among bulk Ge–Ga–Se glasses, but among like tellurides it did worse than assuming none. Other temperatures are unchecked, and many such glasses soften or crystallise below 600 K.", "at_300_k_w_per_m_k": 0.183, "along_x_y_and_z_at_300_k_w_per_m_k": [0.178, 0.183, 0.188], "by_temperature_w_per_m_k": {"100 K": 0.161, "150 K": 0.173, "200 K": 0.179, "250 K": 0.182, "300 K": 0.183, "400 K": 0.185, "500 K": 0.186, "600 K": 0.186}}, "dielectric_response": {"method": "Perturbation theory in r²SCAN+rVV10 by our DFT code, on one shifted k-point, with the ions' part from the harmonic modes at Γ. One soft mode can dominate that part in a cell.", "known_error": "These weren't checked against measurements, and defect levels in a quenched cell's gap can inflate them. In 99 chalcogenide cells the electronic constant was a median 6% above that of a method in VASP, and the static one 9%. In this cell, the program warned that the k-points may be too few for this response.", "electronic_dielectric_constant": 10.5, "static_dielectric_constant": 16.1, "mean_born_charges_e": {"As": -0.11, "Ge": 1.99, "Se": -1.81}}, "run_times": ["r²SCAN+rVV10 relaxation, perturbation theory with a field and Allen–Feldman sums in our DFT code (103 atoms): 1,172 s on 16 vCPUs (AMD EPYC)."]}